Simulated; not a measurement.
{"formula": "CaPbHgO4", "space_group": "P2/m", "property": "electric field gradients and quadrupole couplings", "method": {"name": "r²SCAN", "program": "dft", "known_error": "These runs use's own PAW data, which differ from the ground state's."}, "notes": ["The gradients are for atoms at rest. Vzz is the tensor's principal value of largest size. A coupling is the size of eQVzz/h, for the isotope's tabulated quadrupole moment Q (Stone, IAEA, INDC(NDS)-0833, 2021). A site's number counts its element's sites in the structure's order.", "Spin–orbit coupling is left out, which can move the gradients at and beside Pb and Hg. In our tests it moved some heavy elements' by next to nothing, and Bi's in Bi₂Se₃ by over half."], "caution": "Some of these results are doubtful; see the notes after them.", "structure": {"cell": {"a": 5.778, "b": 3.385, "c": 10.013, "beta": 90.55}, "sites": [["Ca", "2m", 0.0643, 0, 0.6817], ["Pb", "1b", 0, 0.5, 0], ["Pb", "1h", 0.5, 0.5, 0.5], ["Hg", "2m", 0.437, 0, 0.1775], ["O", "2m", 0.2291, 0, 0.9465], ["O", "2m", 0.2553, 0, 0.4617], ["O", "2n", 0.1431, 0.5, 0.1981], ["O", "2n", 0.3521, 0.5, 0.6963]], "relaxed_in": "r²SCAN", "starting_structure": "a calculated one, made by putting other elements into a structure from the Materials Project or the Crystallography Open Database and relaxing it with the learned potential PET-OMat"}, "values": {"sites": {"Ca": {"Vzz_1e21_V_per_m2": -2.49, "asymmetry": 0.18, "isotope": "43Ca", "quadrupole_coupling_size_MHz": 2.46, "highest_NQR_line_MHz": 0.525}, "Pb1": {"Vzz_1e21_V_per_m2": 21.7, "asymmetry": 0.87}, "Pb2": {"Vzz_1e21_V_per_m2": 22.9, "asymmetry": 0.82}, "Hg": {"Vzz_1e21_V_per_m2": 12.2, "asymmetry": 0.94, "Vzz_axis": "along c", "isotope": "201Hg", "quadrupole_coupling_size_MHz": 114, "highest_NQR_line_MHz": 65.1}, "O1": {"Vzz_1e21_V_per_m2": -6.35, "asymmetry": 0.1, "isotope": "17O", "quadrupole_coupling_size_MHz": 3.93, "highest_NQR_line_MHz": 1.18}, "O2": {"Vzz_1e21_V_per_m2": -6.65, "asymmetry": 0.9, "isotope": "17O", "quadrupole_coupling_size_MHz": 4.11, "highest_NQR_line_MHz": 1.11}, "O3": {"Vzz_1e21_V_per_m2": 5.32, "asymmetry": 0.13, "isotope": "17O", "quadrupole_coupling_size_MHz": 3.29, "highest_NQR_line_MHz": 0.984}, "O4": {"Vzz_1e21_V_per_m2": 5.77, "asymmetry": 0.03, "isotope": "17O", "quadrupole_coupling_size_MHz": 3.57, "highest_NQR_line_MHz": 1.07}}}, "ground_state": {"method": "r²SCAN", "program": "dft", "energy_above_hull_meV_per_atom": 37, "magnetic_order": "none"}, "notes_on_the_results": {"notes": ["We haven't compared a gradient at Pb1, Pb2 and Hg with measurement, so the known error doesn't cover it.", "Where the asymmetry is near 1, Vzz's sign and axis say little.", "The remaining notes are on the crystal's structure and ground state.", "At its size, the gap in r²SCAN is typically 20 to 40% too narrow, by our tests, and can be under half the real one."]}, "run_times": {"this_property": ["r²SCAN single point with electric field gradients (14 atoms, 192 k-points): 42 s on 4 vCPUs (Intel Xeon)."]}}